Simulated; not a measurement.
{"formula": "C8H8O5", "space_group": "P-1", "property": "band gap", "method": {"name": "HSE06, without phonons or spin–orbit coupling, but for the values that name the coupling", "program": "dft", "known_error": "In our tests on crystals of molecules or rare-gas atoms, HSE06's gap was 2 to 4.6 eV narrower than our G₀W₀'s and 3.8 narrower than one measured band gap, though 0.3 above one edge of absorption."}, "notes": ["Coordinates of k are in the reciprocal axes of the conventional cell."], "structure": {"cell": {"a": 6.804, "b": 7.38, "c": 8.944, "alpha": 110.98, "beta": 92.89, "gamma": 110.36}, "sites": [["C", "2i", 0.0691, 0.384, 0.1533], ["C", "2i", 0.1413, 0.7046, 0.3306], ["C", "2i", 0.1541, 0.3933, 0.2985], ["C", "2i", 0.1751, 0.209, 0.3147], ["C", "2i", 0.2021, 0.6053, 0.4154], ["C", "2i", 0.2939, 0.7038, 0.5895], ["C", "2i", 0.4058, 0.0165, 0.8301], ["C", "2i", 0.4167, 0.2372, 0.8781], ["H", "2i", 0.0104, 0.2593, 0.0324], ["H", "2i", 0.1474, 0.8623, 0.3643], ["H", "2i", 0.2576, 0.2366, 0.8548], ["H", "2i", 0.2852, 0.3749, 0.5473], ["H", "2i", 0.3005, 0.9337, 0.8934], ["H", "2i", 0.4373, 0.9889, 0.1494], ["H", "2i", 0.4848, 0.3257, 1.0086], ["H", "2i", 0.4826, 0.6832, 0.1891], ["O", "2i", 0.0609, 0.5715, 0.1723], ["O", "2i", 0.1252, 0.0419, 0.1969], ["O", "2i", 0.2476, 0.2281, 0.4624], ["O", "2i", 0.3166, 0.9028, 0.6558], ["O", "2i", 0.343, 0.6123, 0.6671]], "relaxed_in": "r²SCAN+rVV10", "starting_structure": "a measured one from the Crystallography Open Database"}, "values": {"band_gap_eV": 4.68, "gap_type": "direct", "valence_top_at": "zone-boundary point k = (0.5, −0.5, 0.5)", "conduction_bottom_at": "zone-boundary point k = (0.5, −0.5, 0.5)", "least_direct_gap_eV": 4.68, "band_gap_with_spin_orbit_eV": 4.68}, "ground_state": {"method": "r²SCAN+rVV10", "program": "dft", "energy_above_hull_meV_per_atom": 225, "band_gap_eV": 3.8, "magnetic_order": "none"}, "notes_on_the_results": {"notes": ["Spin–orbit coupling doesn't change the gap in r²SCAN on this structure, and so is taken not to change HSE06's.", "The remaining notes are on the crystal's structure and ground state.", "Its volume ends 6% smaller than in the measured structure from which it began. The calculation leaves out thermal and zero-point expansion."]}, "run_times": {"this_property": ["HSE06 single point with band energies (42 atoms, 18 k-points, bands at 7 k-points): 24 s on 16 vCPUs (Intel Xeon).", "r²SCAN single point, 2 runs (42 atoms): 6 s (36 k-points) and 14 s (120 k-points) on 16 vCPUs (AMD EPYC).", "r²SCAN single point with band energies, 3 runs (42 atoms, 36 k-points): from 9 s (bands at 24 k-points) to 17 s (bands at 105 k-points) on 16 vCPUs (AMD EPYC), summing to 36 s.", "r²SCAN+SOC single point with band energies (42 atoms, 36 k-points, with a search for the band edges over many further k-points): 16 s on 16 vCPUs (AMD EPYC).", "Together these used 26 vCPU-minutes.", "Of these, the runs added for a study of the band edges with spin–orbit coupling (methods run: r²SCAN, r²SCAN+SOC) used 19 vCPU-minutes.", "A calculation may also rest on runs that weren't added for it."]}}